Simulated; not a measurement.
{"formula": "Cs2CaP2O6", "space_group": "R-3m", "property": "electric field gradients and quadrupole couplings", "method": {"name": "r²SCAN", "program": "dft", "known_error": "In our tests on 74 crystals, 83 quadrupole couplings of various elements lay typically 10% from the measured ones, and within 25% four times in five, though small ones can be far off."}, "notes": ["The gradients are for atoms at rest. Vzz is the tensor's principal value of largest size. A coupling is the size of eQVzz/h, for the isotope's tabulated quadrupole moment Q (Stone, IAEA, INDC(NDS)-0833, 2021).", "The remaining notes are on the crystal's structure and ground state.", "The gap in r²SCAN is typically 20 to 30% too narrow, by our tests."], "structure": {"cell": {"a": 6.045, "c": 17.112}, "sites": [["Cs", "6c", 0, 0, 0.2274], ["Ca", "3a", 0, 0, 0], ["P", "6c", 0, 0, 0.435], ["O", "18h", 0.1407, 0.8593, 0.5907]], "relaxed_in": "r²SCAN", "starting_structure": "a guess, made by putting other elements into another crystal's structure, and relaxing or resizing it with learned potentials"}, "values": {"sites": {"Cs": {"Vzz_1e21_V_per_m2": 8.22, "asymmetry": 0.0, "isotope": "133Cs", "quadrupole_coupling_size_MHz": 0.682, "highest_NQR_line_MHz": 0.146}, "Ca": {"Vzz_1e21_V_per_m2": 1.95, "asymmetry": 0.0, "isotope": "43Ca", "quadrupole_coupling_size_MHz": 1.93, "highest_NQR_line_MHz": 0.413}, "P": {"Vzz_1e21_V_per_m2": -0.61, "asymmetry": 0.0}, "O": {"Vzz_1e21_V_per_m2": 8.15, "asymmetry": 0.26, "Vzz_axis": "towards a neighbouring P", "isotope": "17O", "quadrupole_coupling_size_MHz": 5.05, "highest_NQR_line_MHz": 1.49}}}, "ground_state": {"method": "r²SCAN", "program": "dft", "energy_above_hull_meV_per_atom": 9, "magnetic_order": "none"}, "notes_on_the_results": {"notes": ["By Löwdin's projections, O's p orbital along the axis of Vzz holds 1.55 electrons, and the two across it 1.75 each on average. These counts move charge from anions to cations, so they compare only between sites with like neighbours, and to about 0.03 electron. In our tests such counts followed large changes of a gradient, but not always those of about 10%."]}, "run_times": {"this_property": ["r²SCAN single point with electric field gradients (11 atoms, 6×6×6 k-mesh): 12 s on 4 vCPUs (AMD EPYC).", "r²SCAN single point (11 atoms, 6×6×6 k-mesh): 23 s on 4 vCPUs (Intel Xeon).", "Together these used 2.3 vCPU-minutes."]}}